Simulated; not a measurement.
{"formula": "PdCu5Au4", "space_group": "P4/mmm", "property": "Mössbauer parameters", "of": {"nucleus": "197Au"}, "method": {"name": "r²SCAN", "program": "dft", "known_error": "Those of linear gold(I) were 11 to 38% too small, and those of square-planar gold(III) up to 1.9 mm/s off, most of all where the measured one is near zero."}, "notes": ["Spin–orbit coupling is left out, which can move the gradients at and beside Au. In our tests it moved some heavy elements' by next to nothing, and Bi's in Bi₂Se₃ by over half."], "values": {"sites": {"Au1": {"isomer_shift_mm_per_s": null, "quadrupole_splitting_mm_per_s": 0.46, "Vzz_1e21_V_per_m2": 4.33, "asymmetry": 0, "Vzz_axis": "along c"}, "Au2": {"isomer_shift_mm_per_s": null, "quadrupole_splitting_mm_per_s": 0.66, "Vzz_1e21_V_per_m2": 6.24, "asymmetry": 0, "Vzz_axis": "along c"}}}, "structure": {"cell": {"a": 2.876, "c": 17.228}, "sites": [["Pd", "1a", 0, 0, 0], ["Cu", "1d", 0.5, 0.5, 0.5], ["Cu", "2h", 0.5, 0.5, 0.0934], ["Cu", "2h", 0.5, 0.5, 0.2961], ["Au", "2g", 0, 0, 0.194], ["Au", "2g", 0, 0, 0.3981]], "relaxed_in": "r²SCAN", "starting_structure": "a calculated one from the Alexandria database"}, "ground_state": {"method": "r²SCAN", "program": "dft", "energy_above_hull_meV_per_atom": 17, "magnetic_order": "none"}, "notes_on_the_results": {"notes": ["The parameters are for atoms at rest. Velocities are for the γ ray of 77.3 keV. The splitting has the sign of eQVzz, for the ground level's tabulated quadrupole moment Q of +547 mb (Stone, IAEA, INDC(NDS)-0833, 2021). A site's number counts its element's sites in the structure's order.", "At Au1 the isomer shift comes out as +1.36 mm/s.", "At Au2 the isomer shift comes out as +1.49 mm/s.", "By Löwdin's projections in the DFT code, Au1's d orbitals hold 9.76 electrons, and dxy + dx²−y² − (dxz + dyz)/2 − dz² is −0.01, with z along the axis of Vzz; Au2's d orbitals hold 9.76 electrons, and dxy + dx²−y² − (dxz + dyz)/2 − dz² is −0.01, with z along the axis of Vzz. These counts move charge from anions to cations, so they compare only between sites with like neighbours, and to about 0.03 electron. A positive imbalance makes Vzz more positive, but uneven p orbitals, which aren't counted, often outweigh it.", "The isomer shift is against a source in Pt, from the density at the nucleus by a straight line that is fitted to the measured shifts of 12 sites. It misses those by nearly a fifth of their range, so the shift isn't given as a value."]}, "run_times": {"this_property": ["r²SCAN single point with electric field gradients (10 atoms, 2,904 k-points): 2.8 min on 4 vCPUs (Intel Xeon).", "r²SCAN single point with electric field gradients on a coarser k-mesh as a check (10 atoms, 1,296 k-points): 44 s on 4 vCPUs (Intel Xeon).", "r²SCAN single point (10 atoms, 576 k-points): 39 s on 4 vCPUs (AMD EPYC).", "Together these used 17 vCPU-minutes."]}}